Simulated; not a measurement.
{"formula": "Ca8Mg2Al", "space_group": "Imm2", "property": "orbital make-up of the electronic states", "method": {"name": "r²SCAN, with Löwdin's projections of the states", "program": "our DFT code", "known_error": "In our tests on 61 crystals, our DFT code and VASP agreed within 0.05 eV on a centre and 1 point on a share nine times in ten, but another choice of orbitals often changes a share by 10 to 60% of itself, and typically moves a centre by 0.1 eV, or by 0.3 for an early metal's d and 0.7 for a metal's p."}, "notes": ["Our DFT code projects the states on free atoms' orbitals, made orthogonal by Löwdin's method, and our own script averages over energy, so counts and shares are approximate.", "A shell's centre is the mean energy of the middle 80% of its filled states, over all its element's atoms, and its marks are the means around their 10% and 90% points. Its count includes its share of the bonds, so a formally empty shell has one too.", "Energies are from the Fermi level, and states are counted down to −17 eV. A shell may have gaps between its marks, so its centre is a mean and needn't be a level. Weight in a distant band can pull a mark far out, and the centre too.", "Densities of states are of both spins, and are converged to about 5%, except beside narrow peaks and in dips. Those at the Fermi level are averaged over about 0.1 eV, so beside a steep edge they take in its tail.", "The rest of the states lies in shells that aren't named, such as most elements' outer s, or in no orbital, as between the atoms. Most metals' empty p shells aren't projected on, so their neighbours' counts and shares take in part of that weight.", "The empty d shell of Ca is projected on for the shares, and not for the counts.", "The d shell of Ca is wide enough to take in part of the neighbours' states, so its weight at the Fermi level can be too high."], "values": {"filled_shells": {"Al 3p": {"electrons_per_atom": 3.8, "centre_eV": -1.07, "lower_mark_eV": -2.2, "upper_mark_eV": -0.2}}, "states_at_the_fermi_level_per_eV_per_atom": 0.86, "mean_states_per_eV_per_atom_in_ranges_from_the_fermi_level": {"−1.5 to 0 eV": 0.71, "−0.3 to 0 eV": 0.98, "0 to 0.3 eV": 0.68, "0 to 1.5 eV": 0.99}, "shares_at_the_fermi_level_percent": {"Ca 3d": 61, "Al 3p": 8, "the rest": 31}, "states_at_the_fermi_level_per_eV_per_atom_of_its_element": {"Ca 3d": 0.72, "Al 3p": 0.76}}, "structure": {"cell": {"a": 5.436, "b": 17.894, "c": 8.067}, "sites": [["Ca", "2a", 0, 0, 0], ["Ca", "2b", 0, 0.5, 0.164], ["Ca", "4d", 0, 0.1515, 0.6124], ["Ca", "4d", 0, 0.2111, 0.0913], ["Ca", "4d", 0, 0.3965, 0.7925], ["Mg", "4d", 0, 0.3438, 0.3845], ["Al", "2a", 0, 0, 0.3989]], "relaxed_in": "r²SCAN", "starting_structure": "a calculated one from the Alexandria database"}, "ground_state": {"method": "r²SCAN", "program": "our DFT code", "energy_above_hull_meV_per_atom": 50, "magnetic_order": "none"}, "notes_on_the_results": {"notes": ["Within 1.5 eV of the Fermi level the density of states, per eV and atom and averaged over about 0.1 eV, is highest (1.41) at +1.20 eV. Within 1.5 eV of the Fermi level it is lowest (0.48) at −1.40 eV."]}, "run_times": {"this_property": ["Our DFT code, r²SCAN single point with density of states, 2 runs (11 atoms, 7×7×7 k-mesh, 13×13×13 k-mesh for the density of states): 98 s to 1.7 min each on 16 vCPUs (AMD EPYC).", "Of these, the runs added for the analysis of the shells (methods run: r²SCAN) used 26 vCPU-minutes.", "Of these, the runs added for the analysis of the Fermi level (methods run: r²SCAN) used 27 vCPU-minutes.", "A calculation may also rest on runs that weren't added for it."]}}